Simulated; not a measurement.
{"formula": "NaCuZrS3", "space_group": "Cmcm", "property": "point defect", "of": {"defect": "Mg on Cu's site"}, "method": {"name": "HSE06 supercell at one k-point, with the atoms held where r²SCAN left them after a search in PBEsol, and corrected for its size", "program": "VASP 6.6.1, with our DFT code for the band gap and the permittivities, and pydefect 0.10.1 for the correction"}, "notes": ["Charges from +1 to −1 were calculated, in a supercell of 60 atoms whose images lie 9.8 Å apart. There, at one mean-value k-point, away from Γ, VASP relaxed ten defect structures with PBEsol, and then, with r²SCAN, the best at each charge that the defect held. A relaxation stops, often at its first step in the second functional, once it is predicted to gain under 4 meV more in the first or 8 meV in the second, and that gain is counted. One that runs out of steps may have up to 50 meV left. The size correction (after Kumagai and Oba) uses a static permittivity of 10 to 69 by axis.", "Only the nearest neighbours are listed, so longer bonds may be left out.", "A shallow level's depth isn't the hybrid's own, since the model takes its mass and permittivity from the study in r²SCAN.", "The remaining notes are on the crystal's structure and ground state.", "r²SCAN puts Cu's and Ag's filled d levels too high, so such a compound's gap is typically 0.6 to 1.1 eV too narrow, and can close."], "caution": "Some of these results are doubtful; see the notes after them.", "values": {"host_band_gap_eV": 1.4, "stable_charges": [1, 0], "further_charges_may_be_stable": true, "transition_levels": [{"charges": "+1/0", "above_valence_band_eV": 1.39, "below_conduction_band_eV": 0.01, "kind": "shallow donor"}]}, "structure": {"cell": {"a": 3.704, "b": 12.969, "c": 9.782}, "sites": [["Na", "4c", 0, 0.2501, 0.25], ["Cu", "4c", 0, 0.5302, 0.25], ["Zr", "4a", 0, 0, 0], ["S", "4c", 0, 0.9229, 0.25], ["S", "8f", 0, 0.3693, 0.5604]], "relaxed_in": "r²SCAN", "starting_structure": "a calculated one from the Materials Project"}, "ground_state": {"method": "r²SCAN", "program": "our DFT code", "energy_above_hull_meV_per_atom": 0, "magnetic_order": "none"}, "notes_on_the_results": {"notes": ["VASP then ran HSE06 on two of the defect's structures and on the perfect cell, with the atoms held. Those are the states that were stable in r²SCAN or might become so, and the hybrid hasn't tested any other charge. The valence-band top is the perfect cell's highest level, moved by r²SCAN's step from its k-point to the true top, and the gap of 1.4 eV is HSE06's by our DFT code.", "As the Fermi level rises through the gap, the defect's charge goes from +1 to 0. (+1/0) is shallow: no deeper state of its electron was found, and a hydrogen-like model with a calculated band mass of 0.71 free-electron masses binds it by roughly 0.01 eV. No negative state was found to be stable in the gap (but no starting structure put a second electron into the first one's distortion).", "Counting from the valence-band top, the study from r²SCAN's energies, in the same gap, has (+1/0) at 1.31 eV. That study's energy at a charge of 0 isn't plain r²SCAN's, whose self-interaction tends to spread a carrier. The trapped electron's energy is taken from its orbital, as calculated in the same structure without that carrier.", "At a charge of +1, it has 4 S at 2.34 Å, where Cu had 4 S at 2.27 to 2.32 Å.", "At a charge of −1 the extra electrons spread widely from each of the search's usual starting structures that settled in PBEsol, whose conduction band lies too low. So four distorted starting structures were relaxed again at a k-point where that band lies 0.12 eV higher. None gave a settled structure with those electrons localised in the gap. A DX centre isn't ruled out."], "on_the_method": {"known_error": "Twenty donors' levels were 0.13 eV from measured ones on average, but the eight deeper than 0.1 eV were 0.3 off and the worst 1.2."}}, "run_times": {"this_property": ["Our DFT code, r²SCAN single point (12 atoms, 48 k-points): 5 s on 4 vCPUs (AMD EPYC).", "Our DFT code, HSE06 single point with band energies (12 atoms, 96 k-points, bands at 1 k-point): 95 s on 16 vCPUs (AMD EPYC).", "Our DFT code, r²SCAN single point with band energies (12 atoms, 96 k-points, bands at 4 k-points): 12 s on 4 vCPUs (AMD EPYC).", "Our DFT code, r²SCAN DFPT Γ-point phonons, permittivity and Born charges with their ground state (12 atoms, 120 k-points, 675-point k-mesh for the density and further k-points of its own for the field's response): 2.2 min on 16 vCPUs (AMD EPYC).", "pydefect, finite-size charge corrections, 13 runs: 2 to 5 s each on 4 vCPUs (AMD EPYC), summing to 41 s.", "Its runs, timed or not, include those on the perfect crystal, and the semilocal search for the defect's structures."]}}